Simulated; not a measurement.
{"formula": "Zn(IO3)(OH)", "space_group": "Cc", "property": "lattice thermal conductivity", "of": {"temperature_K": 600}, "method": {"name": "the phonons' Boltzmann equation by relaxation times, with three-phonon and isotope scattering, and wave-like tunnelling between branches, on forces from r²SCAN+rVV10", "program": "The DFT code and phono3py 4.13, with our own scripts for the force constants", "known_error": "In our tests near 300 K, some in PBEsol, crystals that were too anharmonic for this method or had imaginary modes came out at 0.3 to 4 times the measured value."}, "notes": ["The crystal is taken as perfectly ordered, and any mixing of its elements on one kind of site, as in a solid solution, would usually lower the conductivity, and greatly if their masses differ widely.", "Hydrogen's zero-point motion is large, and its effect on the force constants is left out. An element's sites are numbered in the order in which the structure lists them.", "Wavevectors q are in the reciprocal axes of the conventional cell.", "The values leave out spin–orbit coupling.", "The remaining notes are on the crystal's structure and ground state.", "The gap in r²SCAN+rVV10 is typically 20 to 30% too narrow, by our tests."], "caution": "Some of these results are doubtful; see the notes after them.", "values": {"conductivity_W_per_m_K": null}, "structure": {"cell": {"a": 5.522, "b": 11.221, "c": 6.261, "beta": 96.69}, "sites": [["Zn", "4a", 0, 0.0451, 0], ["H", "4a", 0.2035, 0.4356, 0.7538], ["I", "4a", 0.3845, 0.1808, 0.7186], ["O", "4a", 0.1517, 0.343, 0.406], ["O", "4a", 0.1518, 0.1927, 0.9026], ["O", "4a", 0.3267, 0.0278, 0.6291], ["O", "4a", 0.3799, 0.4301, 0.7813]], "relaxed_in": "r²SCAN+rVV10", "starting_structure": "a calculated one from the Materials Project"}, "ground_state": {"method": "r²SCAN+rVV10", "program": "dft", "energy_above_hull_meV_per_atom": 56, "magnetic_order": "none"}, "notes_on_the_results": {"notes": ["The conductivity isn't settled, since the fitted force constants give imaginary phonons, among them one of 7i cm⁻¹ at q = (0, 2/5, 0) (in the Brillouin zone of Cc), with 39% of its kinetic energy on O (16% on O1), 33% on I and 27% on Zn, which may be the fit's error or a real instability.", "With the imaginary modes simply left out, phono3py gives 0.73 W/(m K) at 600 K, as a mean over directions, with principal values from 0.57 to 1.0. That is by relaxation times and tunnelling, and without four-phonon scattering. It may be far off, and counts as no value. In our test in DFT, five real crystals with modes of up to 110i cm⁻¹ came out at 0.3 to 1.9 times their measured conductivities.", "Its harmonic spectrum, by frozen waves, leaves it unsettled whether any mode is imaginary. The lowest came out at 14i cm⁻¹ at q = (0, 1/2, 0).", "The remaining notes are on the crystal's structure and ground state.", "Another structure of this formula, in space group Cc too but with its atoms arranged differently, lies 6 meV per atom below the crystal."]}, "run_times": {"this_property": ["Drawing of randomly displaced supercells: 2 s on 4 vCPUs (AMD EPYC).", "r²SCAN+rVV10 single point, 128 runs: from 4 s (56 atoms, 4 k-points) to 16 s (70 atoms, 4 k-points) on 16 vCPUs, summing to 19 min.", "r²SCAN+rVV10 single point, 18 runs: from 12 s to 17 s (both of those: 42 atoms, 6 k-points) on 4 vCPUs (AMD EPYC), summing to 4.2 min.", "r²SCAN DFPT permittivity and Born charges with their ground state (14 atoms, 48 k-points, further k-points of its own for the field's response): 12 s on 16 vCPUs (AMD EPYC).", "phono3py, harmonic phonons, after a fit of force constants to given forces (14 atoms, 630 q-points): 3.0 min on 16 vCPUs (Intel Xeon).", "phono3py, phonon Boltzmann transport by relaxation times with three-phonon scattering, after a fit of force constants to given forces (14 atoms, 630 q-points): 5.5 min on 16 vCPUs (Intel Xeon).", "Together these used 7.7 vCPU-hours."]}}